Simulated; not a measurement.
{"formula": "Ba2Sr3Al5Ge", "space_group": "P-6m2", "property": "electric field gradients and quadrupole couplings", "method": {"name": "r²SCAN", "program": "dft", "known_error": "In our tests on 74 crystals, 83 quadrupole couplings of various elements lay typically 10% from the measured ones, and within 25% four times in five, though small ones can be far off."}, "notes": ["The gradients are for atoms at rest. Vzz is the tensor's principal value of largest size. A coupling is the size of eQVzz/h, for the isotope's tabulated quadrupole moment Q (Stone, IAEA, INDC(NDS)-0833, 2021). A site's number counts its element's sites in the structure's order."], "values": {"sites": {"Ba": {"Vzz_1e21_V_per_m2": -1.92, "asymmetry": 0.0, "isotope": "137Ba", "quadrupole_coupling_size_MHz": 10.9, "highest_NQR_line_MHz": 5.47}, "Sr1": {"Vzz_1e21_V_per_m2": -3.34, "asymmetry": 0.0, "isotope": "87Sr", "quadrupole_coupling_size_MHz": 24.6, "highest_NQR_line_MHz": 4.11}, "Sr2": {"Vzz_1e21_V_per_m2": 0.1, "asymmetry": 0.0, "isotope": "87Sr", "quadrupole_coupling_size_MHz": 0.769, "highest_NQR_line_MHz": 0.128}, "Al1": {"Vzz_1e21_V_per_m2": -0.86, "asymmetry": 0.0, "Vzz_axis": "along c", "isotope": "27Al", "quadrupole_coupling_size_MHz": 3.04, "highest_NQR_line_MHz": 0.913}, "Al2": {"Vzz_1e21_V_per_m2": -1.15, "asymmetry": 0.14, "Vzz_axis": "along c", "isotope": "27Al", "quadrupole_coupling_size_MHz": 4.07, "highest_NQR_line_MHz": 1.22}, "Ge": {"Vzz_1e21_V_per_m2": 2.08, "asymmetry": 0.0, "isotope": "73Ge", "quadrupole_coupling_size_MHz": 9.84, "highest_NQR_line_MHz": 1.64}}}, "structure": {"cell": {"a": 5.858, "c": 10.838}, "sites": [["Ba", "2g", 0, 0, 0.194], ["Sr", "1c", "1/3", "2/3", 0], ["Sr", "2i", "2/3", "1/3", 0.3228], ["Al", "2h", "1/3", "2/3", 0.3142], ["Al", "3k", 0.1585, 0.8415, 0.5], ["Ge", "1e", "2/3", "1/3", 0]], "relaxed_in": "r²SCAN", "starting_structure": "a calculated one from the Open Quantum Materials Database"}, "ground_state": {"method": "r²SCAN", "program": "dft", "energy_above_hull_meV_per_atom": 18, "magnetic_order": "none"}, "notes_on_the_results": {"notes": ["By Löwdin's projections, Al1's p orbital along the axis of Vzz holds 0.81 electrons, and the two across it 0.75 each on average; Al2's p orbital along the axis of Vzz holds 0.77 electrons, and the two across it 0.72 each on average. These counts move charge from anions to cations, so they compare only between sites with like neighbours, and to about 0.03 electron. In our tests an imbalance of under 0.2 electron followed the gradient poorly.", "At Ba, Sr1, Sr2 and Ge, a coarser mesh of k-points may change the gradient by up to a quarter, or by 0.04 × 10²¹ V/m² where it is small."]}, "run_times": {"this_property": ["r²SCAN single point with electric field gradients (11 atoms, 726 k-points): 13 s on 16 vCPUs (AMD EPYC).", "r²SCAN single point with electric field gradients (11 atoms, 405 k-points): 25 s on 4 vCPUs (AMD EPYC).", "r²SCAN single point (11 atoms, 405 k-points): 24 s on 4 vCPUs (AMD EPYC).", "Together these used 6.7 vCPU-minutes."]}}